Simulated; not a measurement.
{"formula": "Rb4HgS3", "space_group": "Cc", "property": "Bader charges", "method": {"name": "r²SCAN+rVV10, with Bader's analysis of the density", "program": "our DFT code", "known_error": "In our tests on over 100 crystals, our DFT code's and VASP's mean charges of an element differed by 0.01 e in the median, and by about 0.3 e at most, in perchlorates, where our DFT code's match a calculation with all the electrons."}, "notes": ["A Bader charge is not an oxidation state: in a salt it's usually smaller, and in an alloy it also counts how the atoms share the space.", "Our own script averages the atoms' charges, and gives any maximum of the density on a bond between two like atoms of a non-metal or metalloid to those atoms.", "The values leave out spin–orbit coupling.", "The remaining notes are on the crystal's structure and ground state.", "The gap in r²SCAN+rVV10 is typically 20 to 30% too narrow, by our tests."], "caution": "The crystal's structure or ground state is in some doubt; see the notes after the results.", "values": {"mean_charges_e": {"Rb": 0.79, "Hg": 0.37, "S": -1.18}, "mean_basin_volumes_Å3": {"Rb": 29.1, "Hg": 26.5, "S": 40.3}}, "structure": {"cell": {"a": 15.016, "b": 8.506, "c": 9.653, "beta": 119.38}, "sites": [["Rb", "4a", 0, 0.2616, 0], ["Rb", "4a", 0.0993, 0.2724, 0.5286], ["Rb", "4a", 0.2908, 0.2363, 0.0215], ["Rb", "4a", 0.3568, 0.3959, 0.6874], ["Hg", "4a", 0.2239, 0.102, 0.3052], ["S", "4a", 0.0722, -0.0427, 0.2836], ["S", "4a", 0.2247, 0.3976, 0.3017], ["S", "4a", 0.3598, 0.0507, 0.7884]], "relaxed_in": "r²SCAN+rVV10", "starting_structure": "a calculated one from the Alexandria database"}, "ground_state": {"method": "r²SCAN+rVV10", "program": "our DFT code", "energy_above_hull_meV_per_atom": 52, "magnetic_order": "none"}, "notes_on_the_results": {"notes": ["The remaining notes are on the crystal's structure and ground state.", "The crystal's relaxation moved far from the starting structure."]}, "run_times": {"this_property": ["Our DFT code, r²SCAN+rVV10 single point with Bader charges (16 atoms, 96 k-points): 31 s on 16 vCPUs (Intel Xeon)."]}}